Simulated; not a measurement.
{"formula": "Sc2In3", "space_group": "Fdd2", "property": "electric field gradients and quadrupole couplings", "method": {"name": "r²SCAN", "program": "dft", "known_error": "In our tests on 74 crystals, 83 quadrupole couplings of various elements lay typically 10% from the measured ones, and within 25% four times in five, though small ones can be far off."}, "notes": ["The gradients are for atoms at rest. Vzz is the tensor's principal value of largest size. A coupling is the size of eQVzz/h, for the isotope's tabulated quadrupole moment Q (Stone, IAEA, INDC(NDS)-0833, 2021). A site's number counts its element's sites in the structure's order.", "Spin–orbit coupling is left out, which can move the gradients at and beside In. In our tests it moved some heavy elements' by next to nothing, and Bi's in Bi₂Se₃ by over half."], "caution": "Some of these results are doubtful; see the notes after them.", "values": {"sites": {"Sc": {"Vzz_1e21_V_per_m2": -0.67, "asymmetry": 0.2, "isotope": "45Sc", "quadrupole_coupling_size_MHz": 3.59, "highest_NQR_line_MHz": 0.766}, "In1": {"Vzz_1e21_V_per_m2": 11.4, "asymmetry": 0.54, "Vzz_axis": "along c", "isotope": "115In", "quadrupole_coupling_size_MHz": 213, "highest_NQR_line_MHz": 34.6}, "In2": {"Vzz_1e21_V_per_m2": 12.0, "asymmetry": 0.76, "Vzz_axis": "at 33° to its shortest bond (to In)", "isotope": "115In", "quadrupole_coupling_size_MHz": 224, "highest_NQR_line_MHz": 35.5}}}, "structure": {"cell": {"a": 10.408, "b": 14.79, "c": 5.962}, "sites": [["Sc", "16b", 0.0547, 0.197, 0], ["In", "8a", 0, 0, 0.1005], ["In", "16b", 0.0594, 0.1091, 0.5187]], "relaxed_in": "r²SCAN", "starting_structure": "a calculated one from the Open Quantum Materials Database"}, "ground_state": {"method": "r²SCAN", "program": "dft", "energy_above_hull_meV_per_atom": 50, "magnetic_order": "none"}, "notes_on_the_results": {"notes": ["By Löwdin's projections, In1's p orbital along the axis of Vzz holds 0.68 electrons, and the two across it 0.84 each on average; In2's p orbital along the axis of Vzz holds 0.64 electrons, and the two across it 0.87 each on average. These counts move charge from anions to cations, so they compare only between sites with like neighbours, and to about 0.03 electron. In our tests such counts followed large changes of a gradient, but not always those of about 10%.", "At Sc, a coarser mesh of k-points may change the gradient by up to a quarter, or by 0.04 × 10²¹ V/m² where it is small.", "The remaining notes are on the crystal's structure and ground state.", "Another structure of this formula, one from Alexandria in space group P4/m, lies 31 meV per atom below the crystal."]}, "run_times": {"this_property": ["r²SCAN single point with electric field gradients, 2 runs (10 atoms): 24 s (2,025 k-points) and 38 s (864 k-points) on 16 vCPUs.", "r²SCAN single point (10 atoms, 480 k-points): 22 s on 16 vCPUs (Intel Xeon).", "Together these used 22 vCPU-minutes."]}}